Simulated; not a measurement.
{"formula": "Ba2Bi2O2Se3", "space_group": "C2/m", "property": "spin–orbit splittings at the band edges", "method": {"name": "r²SCAN with spin–orbit coupling", "program": "dft", "known_error": "In our tests on 11 semiconductors with no atom heavier than tellurium, r²SCAN's split-off energies were typically 5% under the measured ones (in Carrier and Wei, arXiv:cond-mat/0403409), while its gaps are usually too narrow, and its spin splittings have had only one test against measurement (Sakano et al., arXiv:1205.3005)."}, "notes": ["The bands, and so the gap, were made self-consistent with spin–orbit coupling, with no atom moved.", "The crystal has an inversion, which with time reversal keeps every level twofold, so no band's spins are split.", "Coordinates of k are in the reciprocal axes of the conventional cell.", "The remaining notes are on the crystal's structure and ground state.", "Without spin–orbit coupling, the gap in r²SCAN+rVV10 of a compound of Pb, Bi or Po can be far wider than the real one, as it is in PbTe and Bi₂Te₃.", "With spin–orbit coupling a gap in r²SCAN+rVV10 is usually too narrow, so it needn't be nearer the real one than the gap without."], "values": {"r²SCAN_gap_without_the_coupling_eV": 1.64, "r²SCAN_gap_with_the_coupling_eV": 1.19, "valence_top_at": "zone-boundary point k = (1, 0, 0)", "conduction_bottom_at": "near k = (0.85, 0, −0.55)", "valence_spin_splitting_meV": 0, "valence_spin_splitting_coefficient_α_eV_Å": 0, "conduction_spin_splitting_meV": 0, "conduction_spin_splitting_coefficient_α_eV_Å": 0}, "structure": {"cell": {"a": 13.905, "b": 4.18, "c": 9.781, "beta": 123.6}, "sites": [["Ba", "4i", 0.0989, 0, 0.3963], ["Bi", "4i", 0.3135, 0, 0.8668], ["O", "4i", 0.3138, 0, 0.6543], ["Se", "2a", 0, 0, 0], ["Se", "4i", 0.3611, 0, 0.2709]], "relaxed_in": "r²SCAN+rVV10", "starting_structure": "a measured one from the Crystallography Open Database"}, "ground_state": {"method": "r²SCAN+rVV10", "program": "dft", "energy_above_hull_meV_per_atom": 0, "magnetic_order": "none"}, "notes_on_the_results": {"notes": ["Without the coupling, neither edge is a threefold level that lies clear of the other bands, so no split-off energy is given.", "The remaining notes are on the crystal's structure and ground state.", "The crystal's relaxation began in space group P2_1/c with 18 atoms in the primitive cell, and ended within 0.03 Å of the higher symmetry of space group C2/m."]}, "run_times": {"this_property": ["r²SCAN single point, 2 runs (9 atoms): 18 s (48 k-points) and 18 s (180 k-points) on 4 vCPUs.", "r²SCAN single point with band energies, 2 runs (9 atoms, 48 k-points): 11 s (bands at 20 k-points) and 25 s (bands at 90 k-points) on 4 vCPUs (AMD EPYC).", "r²SCAN+SOC single point with band energies (9 atoms, 48 k-points, with a search for the band edges over many further k-points): 16 s on 16 vCPUs (AMD EPYC).", "Together these used 9.1 vCPU-minutes."]}}